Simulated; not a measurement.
{"formula": "TlAgSe2", "space_group": "P-31m", "property": "formation and cohesive energy", "units": {"formation energy": "eV per atom", "cohesive energy": "eV per atom"}, "notes": ["These energies are for 0 K, without zero-point motion, and without spin–orbit coupling unless their method names it.", "The starting structure is a measured one from the Crystallography Open Database, with 24 atoms in the primitive cell.", "Each ground state has the lowest of a few collinear magnetic orders, which needn't be the real crystal's.", "A method without structure_from relaxed the crystal itself. Its time sums all of its runs on this crystal, with any search of magnetic orders. A method with structure_from starts from that ground state, whose runs its time leaves out, and so does one with relaxed_again_from, which then relaxes the crystal by its own method. Runs on elements and free atoms, which many crystals share, are mostly left out too. Machines differ, so like runs' times can differ severalfold. K-points are counted before symmetry."], "caution": "Some of these results are doubtful; see the notes after them.", "calculated": {"the local density approximation": [{"method": "LDA", "program": "our DFT code", "notes": ["Its PAW files were made for PBE, and in tests two programs' LDA formation energies typically differed by 0.01 eV per atom, and by 0.02 in oxides."], "caution": "Some of these results are doubtful; see the notes after them.", "values": {"formation energy": 0.118}, "magnetic_order": "none", "vCPU_hours": 1.0, "longest_run": "Our DFT code, LDA single point (24 atoms, 24 k-points, spin-polarised): 63 s on 4 vCPUs (Intel Xeon)", "notes_on_the_results": {"notes": ["Its relaxation moved far from the starting structure, so its bonding may differ from the real crystal's."]}}], "GGAs": [{"method": "AM05", "program": "VASP 6.6.1", "values": {"formation energy": 0.09}, "magnetic_order": "none"}, {"method": "BLYP", "program": "our DFT code", "values": {"formation energy": -0.013}, "magnetic_order": "none", "vCPU_hours": 1.2, "longest_run": "Our DFT code, BLYP single point (24 atoms, 54 k-points, spin-polarised, light settings): 2.5 min on 4 vCPUs (Intel Xeon)"}, {"method": "PBE", "program": "VASP 6.6.1", "values": {"formation energy": 0.068}, "magnetic_order": "none"}, {"method": "PBE", "program": "our DFT code", "values": {"formation energy": 0.066}, "magnetic_order": "none", "vCPU_hours": 1.4, "longest_run": "Our DFT code, PBE single point (24 atoms, 24 k-points, spin-polarised): 63 s on 4 vCPUs (Intel Xeon)"}, {"method": "PBEsol", "program": "our DFT code", "values": {"formation energy": 0.101}, "magnetic_order": "none", "vCPU_hours": 0.7, "longest_run": "Our DFT code, PBEsol single point (24 atoms, 24 k-points, spin-polarised): 68 s on 4 vCPUs (Intel Xeon)"}, {"method": "PBEsol", "program": "VASP 6.6.1", "values": {"formation energy": 0.101}, "magnetic_order": "none"}, {"method": "revPBE", "program": "our DFT code", "values": {"formation energy": 0.085}, "magnetic_order": "none", "vCPU_hours": 1.5, "longest_run": "Our DFT code, revPBE single point (24 atoms, 24 k-points, spin-polarised): 62 s on 4 vCPUs (Intel Xeon)"}, {"method": "RPBE", "program": "our DFT code", "values": {"formation energy": 0.046}, "magnetic_order": "none", "vCPU_hours": 1.2, "longest_run": "Our DFT code, RPBE single point (24 atoms, 54 k-points, spin-polarised, light settings): 73 s on 4 vCPUs (Intel Xeon)"}], "GGAs with dispersion forces": [{"method": "BEEF-vdW", "program": "VASP 6.6.1", "values": {"formation energy": 0.086}, "magnetic_order": "none"}, {"method": "optB86b-vdW", "program": "VASP 6.6.1", "values": {"formation energy": 0.114}, "magnetic_order": "none"}, {"method": "optB88-vdW", "program": "VASP 6.6.1", "values": {"formation energy": 0.09}, "magnetic_order": "none"}, {"method": "PBE+D3", "program": "our DFT code", "values": {"formation energy": 0.136}, "magnetic_order": "none", "vCPU_hours": 1.7, "longest_run": "Our DFT code, PBE+D3 single point (48 atoms, 24 k-points, spin-polarised, light settings): 65 s on 16 vCPUs (AMD EPYC)"}, {"method": "rev-vdW-DF2", "program": "VASP 6.6.1", "values": {"formation energy": 0.107}, "magnetic_order": "none"}, {"method": "revPBE+D3", "program": "our DFT code", "caution": "Some of these results are doubtful; see the notes after them.", "values": {"formation energy": 0.203}, "magnetic_order": "none", "vCPU_hours": 2.6, "longest_run": "Our DFT code, revPBE+D3 single point (24 atoms, 24 k-points, spin-polarised): 63 s on 4 vCPUs (Intel Xeon)", "notes_on_the_results": {"notes": ["D3's coefficients change steeply with this crystal's size, which may have given it a false cell, energy, modulus or magnetic order."]}}, {"method": "rVV10", "program": "VASP 6.6.1", "values": {"formation energy": 0.104}, "magnetic_order": "none"}, {"method": "vdW-DF-cx", "program": "VASP 6.6.1", "values": {"formation energy": 0.128}, "magnetic_order": "none"}, {"method": "vdW-DF2", "program": "VASP 6.6.1", "values": {"formation energy": 0.028}, "magnetic_order": "none"}, {"method": "vdW-DF3-opt2", "program": "VASP 6.6.1", "values": {"formation energy": 0.112}, "magnetic_order": "none"}], "meta-GGAs": [{"method": "LAK", "program": "VASP 6.6.1", "values": {"formation energy": -0.143}, "magnetic_order": "none", "notes_on_the_results": {"notes": ["Its relaxed structure has space group Cm."]}}, {"method": "MS2", "program": "VASP 6.6.1", "values": {"formation energy": 0.126}, "magnetic_order": "none"}, {"method": "OFR2", "program": "VASP 6.6.1", "notes": ["In our tests this functional took one or more elements, which it isn't run on, to energies that seem too low by over 0.1 eV per atom. A compound could do the same."], "values": {"formation energy": 0.054}, "magnetic_order": "none"}, {"method": "revTPSS", "program": "VASP 6.6.1", "notes": ["In our tests this functional took one or more elements, which it isn't run on, to energies that seem too low by over 0.1 eV per atom. A compound could do the same."], "values": {"formation energy": 0.124}, "magnetic_order": "none"}, {"method": "r²SCAN", "program": "our DFT code", "values": {"formation energy": 0.044, "cohesive energy": 2.46}, "magnetic_order": "none", "vCPU_hours": 3.0, "longest_run": "Our DFT code, r²SCAN single point (24 atoms, 24 k-points, spin-polarised): 2.4 min on 4 vCPUs (Intel Xeon)"}, {"method": "r²SCAN", "program": "VASP 6.6.1", "values": {"formation energy": 0.044, "cohesive energy": 2.46}, "magnetic_order": "none"}, {"method": "r²SCAN", "program": "ABINIT 10.8.3", "values": {"formation energy": 0.046}, "magnetic_order": "none"}, {"method": "r²SCAN+D3", "program": "our DFT code", "values": {"formation energy": 0.068}, "magnetic_order": "none", "vCPU_hours": 2.1, "longest_run": "Our DFT code, r²SCAN+D3 single point (24 atoms, 24 k-points, spin-polarised): 1.7 min on 4 vCPUs (AMD EPYC)"}, {"method": "r²SCAN+D4", "program": "our DFT code", "values": {"formation energy": 0.058}, "magnetic_order": "none", "vCPU_hours": 2.2, "longest_run": "Our DFT code, r²SCAN+D4 single point (24 atoms, 24 k-points, spin-polarised): 1.7 min on 4 vCPUs (AMD EPYC)"}, {"method": "r²SCAN+rVV10", "program": "our DFT code", "values": {"formation energy": 0.069, "cohesive energy": 2.66}, "magnetic_order": "none", "vCPU_hours": 2.2, "longest_run": "Our DFT code, r²SCAN+rVV10 relaxation (24 atoms, 80 k-points, spin-polarised, 7 steps): 55 s on 16 vCPUs (AMD EPYC)"}, {"method": "r²SCAN-L", "program": "VASP 6.6.1", "notes": ["In our tests this functional took one or more elements, which it isn't run on, to energies that seem too low by over 0.1 eV per atom. A compound could do the same."], "values": {"formation energy": 0.028}, "magnetic_order": "none"}, {"method": "SCAN", "program": "VASP 6.6.1", "values": {"formation energy": 0.096}, "magnetic_order": "none"}, {"method": "r²SCAN+rVV10, corrected for spin–orbit coupling", "program": "our DFT code", "structure_from": "r²SCAN+rVV10", "spin_orbit_shift_from": {"formation energy": "r²SCAN+rVV10+SOC in our DFT code"}, "values": {"formation energy": 0.09}, "vCPU_hours": 0.2, "longest_run": "Our DFT code, r²SCAN+rVV10+SOC single point with density of states (24 atoms, 36 k-points, 288-point k-mesh for the density of states): 46 s on 16 vCPUs (AMD EPYC)"}, {"method": "r²SCAN, corrected for spin–orbit coupling", "program": "our DFT code", "structure_from": "r²SCAN", "spin_orbit_shift_from": {"formation energy": "r²SCAN+SOC in our DFT code"}, "values": {"formation energy": 0.064}, "vCPU_hours": 0.26, "longest_run": "Our DFT code, r²SCAN+SOC single point with density of states (24 atoms, 36 k-points, 288-point k-mesh for the density of states): 58 s on 16 vCPUs (AMD EPYC)"}], "hybrid functionals": [{"method": "B3LYP", "program": "our DFT code", "values": {"formation energy": -0.075}, "magnetic_order": "none", "vCPU_hours": 121, "longest_run": "Our DFT code, B3LYP relaxation (24 atoms, 12 k-points, 41 steps): 3.0 h on 16 vCPUs (AMD EPYC)", "notes_on_the_results": {"notes": ["Its relaxed structure has space group P6/mmm."]}}, {"method": "HSE06", "program": "our DFT code", "values": {"formation energy": 0.121}, "magnetic_order": "none", "vCPU_hours": 34, "longest_run": "Our DFT code, HSE06 relaxation (24 atoms, 12 k-points, spin-polarised, 12 steps): 34 min on 32 vCPUs (AMD EPYC)"}, {"method": "HSE06+D3", "program": "our DFT code", "values": {"formation energy": 0.183}, "magnetic_order": "none", "vCPU_hours": 32, "longest_run": "Our DFT code, HSE06+D3 relaxation (24 atoms, 12 k-points, spin-polarised, 5 steps): 19 min on 32 vCPUs (AMD EPYC)"}, {"method": "HSEsol", "program": "our DFT code", "values": {"formation energy": 0.127}, "magnetic_order": "ferromagnetic, too faint to trust", "vCPU_hours": 120, "longest_run": "Our DFT code, HSEsol relaxation (24 atoms, 12 k-points, spin-polarised, 22 steps): 99 min on 32 vCPUs (AMD EPYC)"}, {"method": "PBE0", "program": "our DFT code", "values": {"formation energy": 0.044}, "magnetic_order": "none", "vCPU_hours": 142, "longest_run": "Our DFT code, PBE0 relaxation (24 atoms, 24 k-points, 20 steps): 2.1 h on 32 vCPUs (AMD EPYC)", "notes_on_the_results": {"notes": ["Its relaxed structure has space group P6/mmm."]}}, {"method": "r²SCAN0", "program": "our DFT code", "caution": "Some of these results are doubtful; see the notes after them.", "values": {"formation energy": 0.082}, "magnetic_order": "none", "vCPU_hours": 335, "longest_run": "Our DFT code, r²SCAN0 relaxation (24 atoms, 24 k-points, 15 steps): 2.8 h on 32 vCPUs (Intel Xeon)", "notes_on_the_results": {"notes": ["Its relaxation moved far from the starting structure, so its bonding may differ from the real crystal's."]}}, {"method": "r²SCANh", "program": "our DFT code", "values": {"formation energy": 0.07}, "magnetic_order": "ferromagnetic, too faint to trust", "vCPU_hours": 133, "longest_run": "Our DFT code, r²SCANh relaxation (24 atoms, 12 k-points, 17 steps): 2.4 h on 16 vCPUs (Intel Xeon)"}, {"method": "HSE06, corrected for spin–orbit coupling", "program": "our DFT code", "structure_from": "HSE06", "spin_orbit_shift_from": {"formation energy": "r²SCAN+SOC in our DFT code"}, "values": {"formation energy": 0.14}, "vCPU_hours": 0.31, "longest_run": "Our DFT code, r²SCAN+SOC single point with density of states (24 atoms, 36 k-points, 288-point k-mesh for the density of states): 70 s on 16 vCPUs (AMD EPYC)"}]}, "without_a_value": [{"methods": ["HSE06 in VASP"], "why": "It gave no result. The cell is over our size limit for HSE06 in VASP, which counts its volume, electrons and k-points."}], "notes_on_the_results": {"notes": ["This structure dates from 1965 and is probably wrong: it has flat rings of six Se, and most of its Tl has no bond to Se."], "notes_on_several_methods": [{"methods": ["AM05", "BLYP", "PBE", "PBEsol in our DFT code", "revPBE", "RPBE", "optB86b-vdW", "optB88-vdW", "PBE+D3", "rev-vdW-DF2", "revPBE+D3", "rVV10", "vdW-DF2", "vdW-DF3-opt2", "MS2", "r²SCAN", "r²SCAN+D3", "r²SCAN+D4", "r²SCAN+rVV10", "r²SCAN-L", "SCAN", "r²SCAN+rVV10, corrected for spin–orbit coupling", "r²SCAN, corrected for spin–orbit coupling", "HSEsol", "r²SCANh"], "note": "Its relaxed structure has space group P6_3/mcm."}, {"methods": ["PBEsol in VASP 6.6.1", "BEEF-vdW", "vdW-DF-cx", "OFR2", "revTPSS", "HSE06", "HSE06+D3", "HSE06, corrected for spin–orbit coupling"], "note": "Its relaxed structure has space group P6_3/mcm, to within 0.1 Å."}]}}